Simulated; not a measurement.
{"formula": "Ba3Pt4Zn2In2", "space_group": "P-3m1", "property": "Bader charges", "method": {"name": "r²SCAN, with Bader's analysis of the density", "program": "our DFT code", "known_error": "In our tests on over 100 crystals, our DFT code's and VASP's mean charges of an element differed by 0.01 e in the median, and by about 0.3 e at most, in perchlorates, where our DFT code's match a calculation with all the electrons."}, "notes": ["A Bader charge is not an oxidation state: in a salt it's usually smaller, and in an alloy it also counts how the atoms share the space.", "Our own script averages the atoms' charges, and gives any maximum of the density on a bond between two like atoms of a non-metal or metalloid to those atoms.", "Electrons between the atoms, as in an electride, count as an atom's unless the density has a maximum there.", "The values leave out spin–orbit coupling."], "structure": {"cell": {"a": 4.498, "c": 16.627}, "sites": [["Ba", "1a", 0, 0, 0], ["Ba", "2c", 0, 0, 0.2738], ["Pt", "2d", "1/3", "2/3", 0.1341], ["Pt", "2d", "1/3", "2/3", 0.6025], ["Zn", "2d", "1/3", "2/3", 0.8642], ["In", "2d", "1/3", "2/3", 0.4374]], "relaxed_in": "r²SCAN", "starting_structure": "a calculated one from the Alexandria database"}, "values": {"mean_charges_e": {"Ba": 1.29, "Pt": -1.33, "Zn": 0.09, "In": 0.64}, "mean_basin_volumes_Å3": {"Ba": 26.9, "Pt": 32.1, "Zn": 19.4, "In": 21.7}}, "ground_state": {"method": "r²SCAN", "program": "our DFT code", "energy_above_hull_meV_per_atom": 74, "magnetic_order": "none"}, "run_times": {"this_property": ["Our DFT code, r²SCAN single point with Bader charges (11 atoms, 363 k-points): 31 s on 4 vCPUs (AMD EPYC)."]}}